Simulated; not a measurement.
{"formula": "Ba(IO3)2·H2O", "space_group": "C2/c", "property": "the elastic constants, and the bulk, shear and Young's moduli, in a hybrid", "method": {"name": "small strains in a hybrid, starting from the crystal as relaxed in PBE0", "program": "dft", "run_in": "PBE0", "in_general": "The crystal is strained slightly along each independent direction, in the hybrid that relaxed it and its own magnetic order. Each cell's atoms are relaxed on a coarse k-mesh, and r²SCAN's change of stress on a fine one corrects for that, except in a magnetic or correlated insulator, or where a strain nearly closes r²SCAN's gap. The moduli are Hill's means at 0 K. The DFT code relaxes the crystal and each strained cell's atoms, and gives the stresses. Our own scripts combine them and fit the constants."}, "values": {"bulk_modulus_in_GPa": null, "shear_modulus_in_GPa": null, "Young's_modulus_in_GPa": null}, "structure": {"cell": {"a": 13.397, "b": 8.153, "c": 9.002, "beta": 131.47}, "sites": [["Ba", "4e", 0, 0.1434, 0.25], ["H", "8f", 0.0317, 0.2553, 0.862], ["I", "8f", 0.1836, 0.4681, 0.6945], ["O", "4e", 0, 0.8131, 0.25], ["O", "8f", 0.0843, 0.3465, 0.0882], ["O", "8f", 0.1521, 0.0518, 0.6356], ["O", "8f", 0.1815, 0.4084, 0.5003]], "relaxed_in": "PBE0", "starting_structure": "a measured one from the Crystallography Open Database"}, "notes_on_the_results": {"notes": ["There are no elastic constants in PBE0. The strained cells are first relaxed in r²SCAN, from PBE0's structure. There a strain of about 1% moves atoms by up to 0.25 Å, too far for the stresses to be taken as linear in it. So in that functional, and at that lattice, the crystal is very soft along that motion, or unstable. Atoms of the site O1 move furthest, one of them roughly along [101], under the strain ε₅ = +1.5%, ε₆ = −1.5% (x along a and y in the plane of a and b)."]}, "run_times": {"this_calculation": ["r²SCAN relaxation in a fixed cell for the elastic constants, 9 runs (24 atoms, 60 k-points): from 14 s (7 steps) to 30 s (9 steps) on 16 vCPUs (AMD EPYC), summing to 3.2 min."]}}